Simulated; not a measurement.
{"formula": "Sc5Zr3", "space_group": "Cmmm", "property": "electric field gradients and quadrupole couplings", "method": {"name": "r²SCAN", "program": "dft", "known_error": "In our tests on 74 crystals, 83 quadrupole couplings of various elements lay typically 10% from the measured ones, and within 25% four times in five, though small ones can be far off."}, "notes": ["The gradients are for atoms at rest. Vzz is the tensor's principal value of largest size. A coupling is the size of eQVzz/h, for the isotope's tabulated quadrupole moment Q (Stone, IAEA, INDC(NDS)-0833, 2021). A site's number counts its element's sites in the structure's order."], "caution": "Some of these results are doubtful; see the notes after them.", "structure": {"cell": {"a": 9.143, "b": 9.206, "c": 4.558}, "sites": [["Sc", "2a", 0, 0, 0], ["Sc", "4e", 0.25, 0.25, 0], ["Sc", "4j", 0, 0.2533, 0.5], ["Zr", "2b", 0.5, 0, 0], ["Zr", "4h", 0.2602, 0, 0.5]], "relaxed_in": "r²SCAN", "starting_structure": "a calculated one from the Alexandria database"}, "values": {"sites": {"Sc1": {"Vzz_1e21_V_per_m2": 0.43, "asymmetry": 0.36, "Vzz_axis": "along b", "isotope": "45Sc", "quadrupole_coupling_size_MHz": 2.3, "highest_NQR_line_MHz": 0.487}, "Sc2": {"Vzz_1e21_V_per_m2": 1.57, "asymmetry": 0.88, "Vzz_axis": "towards a neighbouring Sc", "isotope": "45Sc", "quadrupole_coupling_size_MHz": 8.38, "highest_NQR_line_MHz": 1.64}, "Sc3": {"Vzz_1e21_V_per_m2": -0.11, "asymmetry": 0.91, "Vzz_axis": "along b", "isotope": "45Sc", "quadrupole_coupling_size_MHz": 0.603, "highest_NQR_line_MHz": 0.118}, "Zr1": {"Vzz_1e21_V_per_m2": -1.59, "asymmetry": 0.04, "isotope": "91Zr", "quadrupole_coupling_size_MHz": 6.77, "highest_NQR_line_MHz": 2.03}, "Zr2": {"Vzz_1e21_V_per_m2": 0.6, "asymmetry": 0.12, "isotope": "91Zr", "quadrupole_coupling_size_MHz": 2.54, "highest_NQR_line_MHz": 0.76}}}, "ground_state": {"method": "r²SCAN", "program": "dft", "energy_above_hull_meV_per_atom": 74, "magnetic_order": "none"}, "notes_on_the_results": {"notes": ["At Zr1 and Zr2, a coarser mesh of k-points may change the gradient by up to a quarter, or by 0.04 × 10²¹ V/m² where it is small.", "Where the asymmetry is near 1, Vzz's sign and axis say little.", "The remaining notes are on the crystal's structure and ground state.", "Another structure of this formula, one from Alexandria in space group Pmm2, lies 57 meV per atom below the crystal."]}, "run_times": {"this_property": ["r²SCAN single point with electric field gradients, 2 runs (8 atoms): 16 s (1,008 k-points) and 34 s (1,944 k-points) on 16 vCPUs (Intel Xeon)."]}}